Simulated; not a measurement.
{"formula": "La3Ga5SiO14", "space_group": "P3", "property": "dielectric response", "method": {"name": "r²SCAN perturbation theory, at 0 K", "program": "dft", "known_error": "In our tests against measurements, in r²SCAN, electronic permittivities of main-group and closed-shell compounds were typically 4% too high (65 crystals), and static ones from 20 to 40 were 16% off (20, mostly measured at room temperature)."}, "notes": ["The indices and the reflectance, at normal incidence, hold well below the gap and above the vibrations, and the polarisability is by Clausius and Mossotti's relation. A single permittivity is a mean over directions, and the single index and the reflectance follow from the mean electronic permittivity. The principal indices are listed lowest first, and the birefringence is their spread.", "Tensors have x along a and y in the plane of a and b, and a Born tensor is that of the atom at its site's listed position, with a row for each direction of the field. An element's sites are numbered in the structure's order.", "The listed frequencies are harmonic, at Γ and transverse, with each degenerate set given once. Stability away from Γ wasn't calculated.", "The static permittivity is for a cell that keeps its shape, so it leaves out any part from a piezoelectric strain.", "The remaining notes are on the crystal's structure and ground state.", "The gap in r²SCAN is typically 20 to 30% too narrow, by our tests."], "structure": {"cell": {"a": 8.182, "c": 5.086}, "sites": [["La", "3d", 0.329, 0.0819, 0], ["Ga", "1a", 0, 0, 0.4862], ["Ga", "1b", "1/3", "2/3", 1.0194], ["Ga", "3d", 0.098, 0.6648, 0.5038], ["Si", "1c", "2/3", "1/3", 0.5542], ["O", "1a", 0, 0, 0.8424], ["O", "1c", "2/3", "1/3", 0.2372], ["O", "3d", -0.0067, 0.7928, 0.3346], ["O", "3d", 0.121, 0.5078, 0.2707], ["O", "3d", 0.2122, 0.4378, 0.7992], ["O", "3d", 0.5137, 0.3811, 0.6917]], "relaxed_in": "r²SCAN", "starting_structure": "a calculated one from the Materials Project"}, "values": {"static_permittivity": 26.1, "electronic_permittivity": 3.71, "ionic_permittivity": 22.3, "refractive_index": 1.93, "principal_refractive_indices": [1.924, 1.924, 1.932], "birefringence": 0.008, "reflectance_below_the_gap": 0.1, "electronic_polarisability_Å3_per_formula_unit": 33.4, "static_permittivity_tensor": [[20.7, 0, 0], [0, 20.7, 0], [0, 0, 36.9]], "electronic_permittivity_tensor": [[3.7, 0, 0], [0, 3.7, 0], [0, 0, 3.73]], "born_charges_e": [{"site": "La", "mean": 4.11, "tensor": [[4.19, -0.32, -0.11], [-0.29, 4.24, 0.08], [-0.07, 0.21, 3.89]]}, {"site": "Ga1", "mean": 2.62, "tensor": [[2.49, 0.07, 0], [-0.07, 2.49, 0], [0, 0, 2.89]]}, {"site": "Ga2", "mean": 3.16, "tensor": [[3.11, 0.03, 0], [-0.03, 3.11, 0], [0, 0, 3.24]]}, {"site": "Ga3", "mean": 3.1, "tensor": [[3.12, 0.05, -0.1], [0.04, 3.01, -0.11], [-0.15, -0.07, 3.16]]}, {"site": "Si", "mean": 3.05, "tensor": [[2.95, -0.09, 0], [0.09, 2.95, 0], [0, 0, 3.26]]}, {"site": "O1", "mean": -2.24, "tensor": [[-2.2, -0.1, 0], [0.1, -2.2, 0], [0, 0, -2.31]]}, {"site": "O2", "mean": -2.02, "tensor": [[-1.81, 0.06, 0], [-0.06, -1.81, 0], [0, 0, -2.43]]}, {"site": "O3", "mean": -2.18, "tensor": [[-2.29, 0.19, -0.49], [0.28, -2.12, -0.22], [-0.45, -0.21, -2.13]]}, {"site": "O4", "mean": -2.23, "tensor": [[-1.98, -0.09, 0.17], [-0.14, -2.44, -0.48], [0.08, -0.47, -2.29]]}, {"site": "O5", "mean": -2.22, "tensor": [[-2.06, -0.35, 0.56], [-0.33, -2.28, -0.03], [0.62, 0.09, -2.31]]}, {"site": "O6", "mean": -2.1, "tensor": [[-2.5, 0.19, 0.05], [0.09, -1.93, 0.03], [-0.02, 0.02, -1.87]]}], "infrared_active_frequencies_cm-1": [60, 78, 89, 102, 107, 117, 127, 141, 152, 154, 189, 190, 209, 212, 218, 229, 243, 256, 272, 276, 299, 306, 319, 324, 344, 357, 423, 447, 477, 499, 507, 551, 567, 572, 631, 640, 650, 692, 709, 726, 750, 855, 896, 958], "permittivity_that_each_adds": [9.44, 2.16, 0.03, 1.5, 1.15, 0.02, 1.1, 0.0, 0.06, 1.1, 0.95, 0.07, 0.2, 0.48, 0.06, 0.64, 0.02, 0.25, 0.06, 0.15, 0.38, 0.15, 0.3, 0.26, 0.02, 0.22, 0.24, 0.15, 0.03, 0.15, 0.29, 0.02, 0.0, 0.05, 0.17, 0.16, 0.04, 0.1, 0.02, 0.02, 0.0, 0.01, 0.09, 0.04], "other_optical_frequencies_cm-1": [], "highest_polar_longitudinal_frequency_cm-1": 983}, "measured": ["Measured on La3Ga5SiO14 (P321): refractive index 1.9 (single crystal, in the basal plane, typical value).", "Measured on La3Ga5SiO14 (langasite, P321): refractive index 1.921 (single crystal, at 589 nm, along c, 298 K).", "Measured on La3Ga5SiO14 (P321): size of the birefringence 0.0112 (at 589.3 nm, optically positive, prism goniometry).", "Measured on La3Ga5SiO14 (langasite, P321): static permittivity 50.7 (single crystal, along c).", "Measured on La3Ga5SiO14 (P321): static permittivity 18.15 (single crystal, in the basal plane, 300 K, at 6.9 GHz).", "Measured on La3Ga5SiO14 (langasite, P321): static permittivity 49.41 (single crystal, along c)."], "ground_state": {"method": "r²SCAN", "program": "dft", "energy_above_hull_meV_per_atom": 1, "magnetic_order": "none"}, "notes_on_the_results": {"notes": ["Of the 22.3 that the ions add to the mean permittivity, 9.44 comes from the vibration at 60 cm⁻¹ (kinetic energy 70% O, 19% La and 11% Ga) and 2.16 from that at 78 cm⁻¹ (56% Ga, 22% La and 21% O). The polar vibrations' mean frequency, weighted by what each adds and taken over inverse squares, is 81 cm⁻¹.", "The lowest optical vibration's kinetic energy is 70% O, 19% La and 11% Ga, and the highest one's 56% O and 44% Si."]}, "run_times": {"this_property": ["r²SCAN DFPT Γ-point phonons, permittivity and Born charges with their ground state (23 atoms, 36 k-points, further k-points of its own for the field's response): 56 s on 16 vCPUs (AMD EPYC)."]}}